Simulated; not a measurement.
{"formula": "GaHfCl5", "space_group": "C2/c", "property": "effective masses", "method": {"name": "r²SCAN+rVV10 without spin–orbit coupling or phonons, as the bare bands' conductivity masses, averaged over each edge's carriers at 300 K", "program": "The DFT code and BoltzTraP2 26.3.1", "known_error": "In our tests against HSE06 with spin–orbit coupling, r²SCAN's mean masses were 8% off for the electrons of 12 semiconductors and 13% off for the holes of nine, which were mostly too light."}, "notes": ["A carrier's mass is the harmonic mean over directions.", "The distance to the next band is the least at one k-point, among the states within 0.1 eV of the edge.", "Coordinates of k are in the reciprocal axes of the conventional cell.", "The remaining notes are on the crystal's structure and ground state.", "The gap of a halide in r²SCAN+rVV10 is typically 25 to 35% too narrow, by our tests."], "structure": {"cell": {"a": 11.208, "b": 8.031, "c": 9.608, "beta": 113.25}, "sites": [["Ga", "4e", 0, 0.4928, 0.25], ["Hf", "4a", 0, 0, 0], ["Cl", "4e", 0, 0.0963, 0.25], ["Cl", "8f", 0.0873, 0.2728, 0.9822], ["Cl", "8f", 0.2156, 0.1081, 0.6294]], "relaxed_in": "r²SCAN+rVV10", "starting_structure": "a calculated one from the Alexandria database"}, "values": {"electron_mass_mₑ": 1.4, "electron_masses_by_direction_mₑ": {"along c": 0.9, "along b": 1.7, "normal to the bc plane": 2.1}, "electron_density_of_states_mass_mₑ": 1.4, "effective_density_of_conduction_states_at_300_K_per_cm3": 3.9e+19, "conduction_bottom_at": "Γ", "distance_to_the_next_conduction_band_eV": 0.0, "hole_mass_mₑ": 1.8, "hole_masses_by_direction_mₑ": {"normal to the bc plane": 1.0, "along b": 2.6, "along c": 3.3}, "hole_density_of_states_mass_mₑ": 4.5, "effective_density_of_valence_states_at_300_K_per_cm3": 2.4e+20, "valence_top_at": "zone-boundary point k = (0.5, 0.5, 0)", "distance_to_the_next_valence_band_eV": 0.0}, "ground_state": {"method": "r²SCAN+rVV10", "program": "dft", "energy_above_hull_meV_per_atom": 98, "magnetic_order": "none"}, "run_times": {"this_property": ["r²SCAN+rVV10 single point with band energies, 6 runs (14 atoms, 30 k-points): from 10 s (bands at 40 k-points) to 35 s (bands at 287 k-points) on 16 vCPUs, summing to 2.5 min.", "BoltzTraP2, band interpolation and Boltzmann transport (14 atoms, 5 bands, 601 irreducible k-points): 21 s on 4 vCPUs (AMD EPYC).", "Together these used 41 vCPU-minutes."]}}